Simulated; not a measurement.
{"formula": "BaMg5Si3", "space_group": "Cmcm", "property": "plasma frequency and Fermi velocity", "method": {"name": "r²SCAN", "program": "The DFT code and BoltzTraP2 26.3.1", "known_error": "In our tests on 28 metals, its plasma frequencies missed the measured ones by 13% in the median and were mostly too high, most of all in the magnets Fe and FeSn, at 1.7 and 2.6 times the measured."}, "notes": ["BoltzTraP2 interpolated the bands from 648 irreducible k-points. The sums over the Fermi surface are at 300 K, without spin–orbit coupling. The plasma frequency is Drude's, unscreened. All electrons are taken to have one mean free path λ, which isn't calculated. Correlations that make electrons heavier are left out."], "caution": "Some of these results are doubtful; see the notes after them.", "values": {"plasma_frequency_eV": 0.38, "rms_fermi_velocity_1e5_m_per_s": 2.36, "resistivity_times_mean_free_path_1e-16_ohm_m2": 853, "lowest_plasma_frequency_eV": 0.29, "highest_plasma_frequency_eV": 0.49, "resistivity_times_mean_free_path_along_best_axis_1e-16_ohm_m2": 585, "resistivity_times_mean_free_path_along_worst_axis_1e-16_ohm_m2": null}, "structure": {"cell": {"a": 4.404, "b": 14.418, "c": 13.126}, "sites": [["Ba", "4c", 0, 0.1613, 0.25], ["Mg", "4a", 0, 0, 0], ["Mg", "8f", 0, 0.1935, 0.563], ["Mg", "8f", 0, 0.4495, 0.1413], ["Si", "4c", 0, 0.9, 0.25], ["Si", "8f", 0, 0.3775, 0.549]], "relaxed_in": "r²SCAN", "starting_structure": "a calculated one from the Alexandria database"}, "ground_state": {"method": "r²SCAN", "program": "dft", "energy_above_hull_meV_per_atom": 37, "magnetic_order": "none"}, "notes_on_the_results": {"notes": ["The plasma frequency is 0.49 eV along b, 0.35 along a and 0.29 along c, with a root mean square of 0.38. On their own k-mesh, these sums have 0.023 states per eV and atom at the Fermi level.", "The resistivity times λ is 585 × 10⁻¹⁶ Ω m² along b, 1000 along a and 1200 along c, with a harmonic mean of 853. A product of over 999 isn't given as a value, since it is only rough, and the k-mesh's noise can make it far too low.", "In this method it has few carriers, whose number rests on a slight overlap of the bands, so these figures are only rough.", "The remaining notes are on the crystal's structure and ground state.", "The ground state's bands, in r²SCAN, touch or overlap only slightly, and that functional can close a real gap."]}, "run_times": {"this_property": ["r²SCAN single point with band energies, 7 runs (18 atoms, 108 k-points): from 12 s (bands at 50 k-points) to 45 s (bands at 648 k-points) on 16 vCPUs (AMD EPYC), summing to 2.9 min.", "BoltzTraP2, band interpolation and Boltzmann transport, 4 runs (18 atoms): from 2 s (5 bands, 50 irreducible k-points) to 4 s (6 bands, 648 irreducible k-points) on 4 vCPUs (Intel Xeon), summing to 12 s.", "Together these used 47 vCPU-minutes."]}}